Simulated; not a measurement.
{"formula": "La3AgSiS7", "space_group": "P6_3", "property": "point defect", "of": {"defect": "N on S's site", "site": ["S", "6c", 0.1194, 0.5935, 0.7659]}, "method": {"name": "HSE06 supercell at one k-point, with the atoms held where r²SCAN left them after a search in PBEsol, and corrected for its size", "program": "VASP 6.6.1, with our DFT code for the band gap and the permittivities, and pydefect 0.10.1 for the correction"}, "notes": ["Only the nearest neighbours are listed, so longer bonds may be left out.", "The remaining notes are on the crystal's structure and ground state.", "r²SCAN puts Cu's and Ag's filled d levels too high, so such a compound's gap is typically 0.6 to 1.1 eV too narrow, and can close."], "caution": "Some of these results are doubtful; see the notes after them.", "values": {"host_band_gap_eV": 2.8, "stable_charges": [1, -1], "transition_levels": [{"charges": "+1/-1", "above_valence_band_eV": 0.94, "below_conduction_band_eV": 1.86}]}, "structure": {"cell": {"a": 10.497, "c": 5.817}, "sites": [["Ag", "2a", 0, 0, 0], ["La", "6c", 0.121, 0.3596, 0.0363], ["Si", "2b", "1/3", "2/3", 0.6251], ["S", "2b", "1/3", "2/3", 0.2638], ["S", "6c", 0.0868, 0.2637, 0.5243], ["S", "6c", 0.1194, 0.5935, 0.7659]], "relaxed_in": "r²SCAN", "starting_structure": "a measured one from the Crystallography Open Database"}, "ground_state": {"method": "r²SCAN", "program": "our DFT code", "energy_above_hull_meV_per_atom": 0, "magnetic_order": "none"}, "notes_on_the_results": {"notes": ["Charges from +1 to −1 were calculated, in a supercell of 48 atoms whose images lie 10.5 Å apart. There, at one mean-value k-point, away from Γ, VASP relaxed 13 defect structures with PBEsol, and then, with r²SCAN, the best at each charge that the defect held. A relaxation stops, often at its first step in the second functional, once it is predicted to gain under 4 meV more in the first or 8 meV in the second, and that gain is counted. One that runs out of steps may have up to 50 meV left. The size correction (after Kumagai and Oba) uses a static permittivity of 14.9 to 15.6 by axis. Of three sites it is on the one that is lowest at a charge of −1, by 0.16 and 1.27 eV in PBEsol. Its other charges were started only there, and on another site its levels may differ.", "VASP then ran HSE06 on four of the defect's structures and on the perfect cell, with the atoms held. Those are the states that were stable in r²SCAN or might become so, and the hybrid hasn't tested any other charge. The valence-band top is the perfect cell's highest level, moved by r²SCAN's step from its k-point to the true top, and the gap of 2.8 eV is HSE06's by our DFT code.", "As the Fermi level rises through the gap, the defect's charge goes from +1 to −1. (+1/−1) lies 0.94 eV above the valence-band top and 1.86 eV below the conduction-band bottom. It takes more than one electron at once (negative U), and there the charge 0 lies 0.31 eV higher.", "Counting from the valence-band top, the study from r²SCAN's energies, in the same gap, has (+1/−1) at 0.81 eV.", "At a charge of −1, it has 1 Si at 1.71 Å and 3 La at 2.49 to 2.87 Å, where S had 1 Si at 2.14 Å and 3 La at 2.92 to 3.10 Å, and one La atom has moved 0.7 Å towards the defect's site. At a charge of +1, it has 1 Si at 1.78 Å, 1 S at 1.78 Å and 2 La at 2.63 to 2.72 Å, where S had 1 Si at 2.14 Å and 3 La at 2.92 to 3.10 Å (of which 1 La is now 4.24 Å away), and lies 1.3 Å off the site.", "Much of the conduction-band bottom lies on La, whose 4f levels r²SCAN misplaces, so the defect's levels are less sure than usual.", "HSE06 often makes so wide a gap too narrow, by a few tenths of an eV or, in the widest, by over 2 eV, so levels may lie further from one edge or both than is given, and one just inside the true gap may be missed."], "on_the_method": {"known_error": "Only two deep acceptors' levels were checked, which were 0.06 and 0.13 eV deeper than measured."}}, "run_times": {"this_property": ["Our DFT code, r²SCAN single point (24 atoms, 36 k-points): 22 s on 4 vCPUs (AMD EPYC).", "Our DFT code, HSE06 single point with band energies (24 atoms, 36 k-points, bands at 2 k-points): 3.0 min on 32 vCPUs (AMD EPYC).", "Our DFT code, r²SCAN single point with band energies (24 atoms, 45 k-points, bands at 4 k-points): 31 s on 4 vCPUs (AMD EPYC).", "Our DFT code, r²SCAN DFPT Γ-point phonons, permittivity and Born charges with their ground state (24 atoms, 45 k-points, further k-points of its own for the field's response): 2.6 min on 16 vCPUs (AMD EPYC).", "pydefect, finite-size charge corrections, 27 runs: 2 to 4 s each on 4 vCPUs, summing to 77 s.", "Its runs, timed or not, include those on the perfect crystal, and the semilocal search for the defect's structures."]}}